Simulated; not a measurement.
{"formula": "CuNiAuO4", "space_group": "Imma", "property": "phonon spectrum", "method": {"name": "harmonic phonons by finite displacements in r²SCAN+U", "program": "The DFT code for the forces and phonopy 4.13 for the interpolation, with our own scripts for the force constants and sums", "known_error": "In our tests on crystals that r²SCAN makes magnetic metals, the highest optical frequency at Γ, without any longitudinal shift, was typically 4% from the measured one and at worst 19% (12 crystals), but it gave a stable ferromagnet (hcp Co) a large imaginary mode in two programs."}, "notes": ["The force constants are from frozen waves at 5 distinct wavevectors, on a superlattice that is at least 11 Å across.", "The electrons are smeared by 0.15 eV, which weakens any anomaly that comes from the Fermi surface.", "The sums over the modes are given whether or not the crystal survives to each temperature, and leave out anharmonicity, thermal expansion, the electrons' part and the spins' part.", "The k-points can move a metal's low modes far: in our tests a denser mesh raised one by half in one metal, and made a large imaginary one real in another.", "An instability that the Fermi surface causes between the calculated wavevectors could be missed, as could a weak one to a uniform strain.", "The Debye temperature is that of a Debye spectrum with the same mean frequency, and can lie far from the usual one, which rests on the sound waves.", "The dispersion's lines are in the reciprocal axes of the conventional cell, and run from Γ up to the wave that doubles the primitive cell. A point with * is interpolated, which is least sure for the lowest branches, and can make a real mode imaginary.", "Wavevectors q are in the reciprocal axes of the conventional cell.", "The values leave out spin–orbit coupling.", "The remaining notes are on the crystal's structure and ground state.", "r²SCAN binds monovalent Cu in oxides too weakly against divalent Cu and the metal, by about 0.1 eV for each Cu atom in our test against measurement. So it makes Cu₂O unstable against CuO and Cu, though the real one is stable.", "r²SCAN+U can choose the wrong magnetic order, or give one to a crystal that really has none."], "caution": "Some of these results are doubtful; see the notes after them.", "structure": {"cell": {"a": 5.884, "b": 6.233, "c": 8.508}, "sites": [["Cu", "4e", 0, 0.25, 0.6426], ["Ni", "4c", 0.25, 0.25, 0.25], ["Au", "4a", 0, 0, 0], ["O", "8h", 0, 0.0235, 0.2378], ["O", "8i", 0.2379, 0.25, 0.0009]], "relaxed_in": "r²SCAN+U (U = 2.4 eV on Ni)", "starting_structure": "a calculated one from the Alexandria database"}, "values": {"has_imaginary_modes": false, "highest_frequency_cm-1": 572, "optical_frequencies_at_gamma_cm-1": [119, 123, 126, 132, 138, 140, 140, 141, 151, 194, 223, 230, 232, 249, 250, 260, 264, 285, 300, 314, 314, 368, 372, 390, 400, 427, 441, 444, 451, 472, 480, 482, 491, 500, 510, 511, 540, 563, 572], "frequencies_at_zone_boundary_cm-1": {"q = (1/2, 0, 1/2)": [59, 67, 101, 114, 115, 122, 137, 140, 141, 150, 153, 186, 187, 191, 207, 215, 238, 240, 279, 299, 300, 318, 327, 360, 366, 388, 394, 403, 405, 425, 425, 427, 464, 475, 476, 488, 500, 502, 515, 528, 560, 569], "q = (0, 1/2, 1/2)": [60, 67, 77, 90, 127, 132, 136, 142, 149, 151, 154, 160, 177, 206, 208, 235, 237, 306, 317, 323, 324, 343, 343, 346, 352, 362, 369, 401, 410, 417, 448, 452, 471, 472, 474, 477, 482, 495, 502, 522, 565, 570], "q = (0, 0, 1)": [81, 97, 101, 106, 132, 135, 135, 138, 143, 153, 159, 170, 199, 202, 204, 218, 222, 245, 271, 282, 290, 340, 348, 352, 375, 387, 396, 404, 415, 422, 425, 431, 466, 475, 479, 491, 496, 497, 507, 533, 543, 548], "q = (1/2, 1/2, 0)": [84, 84, 98, 98, 124, 124, 139, 139, 151, 151, 166, 166, 193, 193, 212, 212, 263, 263, 317, 317, 324, 324, 345, 345, 367, 367, 398, 398, 420, 420, 434, 434, 472, 472, 482, 482, 499, 499, 506, 506, 555, 555]}, "dispersion_cm-1": {"(ζ, 0, 0)": {"ζ = 0": [0, 0, 0, 119, 123, 126, 132, 138, 140, 140, 141, 151, 194, 223, 230, 232, 249, 250, 260, 264, 285, 300, 314, 314, 368, 372, 390, 400, 427, 441, 444, 451, 472, 480, 482, 491, 500, 510, 511, 540, 563, 572], "ζ = 1/2*": [58, 68, 104, 106, 129, 131, 134, 135, 136, 145, 150, 185, 185, 188, 201, 226, 231, 260, 265, 298, 299, 318, 319, 366, 377, 377, 392, 396, 409, 425, 427, 432, 454, 467, 473, 495, 502, 510, 526, 544, 551, 554], "ζ = 1": [81, 97, 101, 106, 132, 135, 135, 138, 143, 153, 159, 170, 199, 202, 204, 218, 222, 245, 271, 282, 290, 340, 348, 352, 375, 387, 396, 404, 415, 422, 425, 431, 466, 475, 479, 491, 496, 497, 507, 533, 543, 548]}, "(0, ζ, 0)": {"ζ = 0": [0, 0, 0, 119, 123, 126, 132, 138, 140, 140, 141, 151, 194, 223, 230, 232, 249, 250, 260, 264, 285, 300, 314, 314, 368, 372, 390, 400, 427, 441, 444, 451, 472, 480, 482, 491, 500, 510, 511, 540, 563, 572], "ζ = 1/2*": [62, 77, 90, 110, 119, 128, 130, 135, 139, 141, 150, 165, 174, 210, 221, 229, 232, 304, 314, 318, 329, 333, 336, 351, 353, 369, 370, 403, 414, 416, 450, 456, 465, 470, 474, 474, 477, 478, 535, 536, 555, 559], "ζ = 1": [81, 97, 101, 106, 132, 135, 135, 138, 143, 153, 159, 170, 199, 202, 204, 218, 222, 245, 271, 282, 290, 340, 348, 352, 375, 387, 396, 404, 415, 422, 425, 431, 466, 475, 479, 491, 496, 497, 507, 533, 543, 548]}, "(0, 0, ζ)": {"ζ = 0": [0, 0, 0, 119, 123, 126, 132, 138, 140, 140, 141, 151, 194, 223, 230, 232, 249, 250, 260, 264, 285, 300, 314, 314, 368, 372, 390, 400, 427, 441, 444, 451, 472, 480, 482, 491, 500, 510, 511, 540, 563, 572], "ζ = 1/2*": [43, 57, 93, 114, 123, 133, 135, 135, 142, 142, 147, 155, 197, 212, 224, 234, 237, 244, 272, 276, 302, 313, 321, 328, 371, 381, 387, 415, 421, 432, 438, 439, 469, 471, 477, 492, 493, 502, 510, 545, 555, 559], "ζ = 1": [81, 97, 101, 106, 132, 135, 135, 138, 143, 153, 159, 170, 199, 202, 204, 218, 222, 245, 271, 282, 290, 340, 348, 352, 375, 387, 396, 404, 415, 422, 425, 431, 466, 475, 479, 491, 496, 497, 507, 533, 543, 548]}}, "density_of_states": {"bin_width_cm-1": 40, "percent_of_modes": [0, 3, 7, 16, 5, 8, 4, 7, 8, 7, 9, 9, 10, 6, 2]}, "mean_frequency_cm-1": 310, "mean_frequency_by_element_cm-1": {"Cu": 149, "Ni": 231, "Au": 176, "O": 403}, "debye_temperature_of_the_mean_frequency_K": 594, "widest_gap_cm-1": 0, "zero_point_energy_meV_per_atom": 57.6, "vibrational_free_energy_meV_per_atom": {"50 K": 57, "100 K": 56, "200 K": 46, "298 K": 27, "600 K": -66, "1000 K": -247}, "vibrational_entropy_J_per_K_mol_atoms": {"50 K": 1.4, "100 K": 5.4, "200 K": 14.0, "298 K": 21.4, "600 K": 37.0, "1000 K": 49.3}, "isochoric_heat_capacity_J_per_K_mol_atoms": {"50 K": 3.2, "100 K": 8.6, "200 K": 16.5, "298 K": 20.3, "600 K": 23.6, "1000 K": 24.4}, "isochoric_specific_heat_at_298_K_J_per_g_K": 0.37, "mean_on_site_force_constant_N_per_m": {"Cu": 95, "Ni": 212, "Au": 547, "O": 164}, "rms_displacement_along_one_axis_at_298_K_Å": {"Cu": 0.09, "Ni": 0.072, "Au": 0.061, "O": 0.083}, "rms_displacement_along_one_axis_at_0_K_Å": {"Cu": 0.045, "Ni": 0.039, "Au": 0.027, "O": 0.055}, "rms_displacement_by_axis_at_298_K_Å": {"Cu": {"a": 0.094, "b": 0.089, "c": 0.087}, "Ni": {"a": 0.071, "b": 0.071, "c": 0.073}, "Au": {"a": 0.064, "b": 0.058, "c": 0.062}, "O": {"a": 0.083, "b": 0.085, "c": 0.08}}}, "ground_state": {"method": "r²SCAN+U", "program": "dft", "energy_above_hull_meV_per_atom": 145, "magnetic_order": "ferromagnetic", "kind_of_order_is_decided_in_this_method": false}, "notes_on_the_results": {"notes": ["The zone's boundary is listed only where a wave doubles the cell. The softest mode there has 62% of its kinetic energy on Au, 15% on Cu and 15% on O.", "The spectrum has no gap wider than 6 cm⁻¹.", "It's calculated as a metal, without LO–TO splitting, so if the real crystal has a gap, the top of each band of modes may be too low.", "The forces are those of its calculated ferromagnetic order at 0 K.", "The remaining notes are on the crystal's structure and ground state.", "The magnetic order is undecided, since the lowest states are too close to rank with confidence.", "The crystal comes out as a metal with its U, which suits insulators: a U favours moments, and an order of charges or orbitals that would open a gap can be missed."]}, "run_times": {"this_property": ["r²SCAN+U single point, 65 runs (spin-polarised): from 23 s (14 atoms, 360 k-points) to 3.1 min (28 atoms, 180 k-points) on 16 vCPUs, summing to 2.0 h.", "phonopy, phonon spectrum and thermal properties from given force constants (14 atoms): 3 s on 4 vCPUs (AMD EPYC).", "phonopy, phonon density of states from given force constants (14 atoms): 2 s on 4 vCPUs (AMD EPYC).", "phonopy, phonon dispersion from given force constants (14 atoms): 2 s on 4 vCPUs (AMD EPYC).", "Together these used 32 vCPU-hours."]}}